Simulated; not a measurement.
{"formula": "MnGeTeO6", "space_group": "P-31c", "property": "lattice thermal conductivity", "of": {"temperature_K": 300}, "method": {"name": "the phonons' Boltzmann equation with three-phonon, four-phonon and isotope scattering but none by spins, and wave-like tunnelling between branches, on forces from r²SCAN+U", "program": "The DFT code, phono3py 4.13 and FourPhonon 1.3, with our own scripts for the force constants", "known_error": "In our test of r²SCAN near 300 K on 44 crystals that are bonded in three dimensions, it lay typically 13% above single crystals' measured values and 50% above polycrystals', and one in ten was off by a factor of 2. None of those was a metal or a magnet, or held hydrogen."}, "notes": ["The conductivity is a mean over directions, for the perfect lattice as it is at 0 K, whether or not that survives to this temperature.", "The force constants were fitted to the forces in 78 randomly displaced supercells, with Born charges found by perturbation theory with PBEsol+U, on the crystal as relaxed in that, with a U of 3.9 eV on Mn.", "The forces are those of the antiferromagnetic state that was calculated, at 0 K. Heat that the spins carry is left out, and so is their scattering of phonons. That scattering would lower the lattice's part, above all where the spins are disordered. In our test at 300 K, MnF₂, MnO and MnTe, and NiO and Fe₂O₃ with a U, came out at 0.7 to 1.4 times their measured conductivities, but Cr₂O₃ at 3.4 times.", "The strongest bonds set the cubic forces' share, which says little of a loosely held atom.", "The carriers' medians are weighted by the heat that each mode carries, and that of the free path needn't be the product of the other two. These medians follow whichever modes still carry the heat, so more scattering can raise them.", "The carriers' speed along a direction is only its part that way, and the figures that name no direction are of the mean.", "Branches are counted from the lowest at each wavevector.", "The phonons' mesh has 405 wavevectors, and a listed mode's share of the heat is that of all its equivalent wavevectors together. The modes nearest Γ also stand for the longer waves that the mesh misses, so their shares, and those of the lowest frequencies, depend on the mesh.", "Tunnelling between branches is in the conductivity, and is left out of the shares of the heat and of the medians.", "The crystal is taken as perfectly ordered, and any mixing of its elements on one kind of site, as in a solid solution, would usually lower the conductivity, and greatly if their masses differ widely.", "The heat capacity and the diffusivity too are the vibrations' alone.", "Wavevectors q are in the reciprocal axes of the conventional cell.", "The values leave out spin–orbit coupling.", "The remaining notes are on the crystal's structure and ground state.", "In our tests on oxides of divalent Mn or Ni, the gap in r²SCAN with a U was mostly too narrow, by up to 1.8 eV.", "r²SCAN+U can choose the wrong magnetic order, or give one to a crystal that really has none."], "caution": "The crystal's structure or ground state is in some doubt; see the notes after the results.", "values": {"conductivity_W_per_m_K": 11, "conductivity_by_axis_W_per_m_K": {"a": 13, "b": 13, "c": 5.6}, "isotopically_pure_conductivity_W_per_m_K": 11, "conductivity_in_100_nm_grains_W_per_m_K": 6.7, "conductivity_by_axis_within_one_100_nm_grain_W_per_m_K": {"a": 8.2, "b": 8.2, "c": 3.6}, "frequency_below_which_heat_is_carried_in_100_nm_grains_cm-1": {"50%": 101, "90%": 273}, "percent_of_heat_by_the_lowest_three_branches_in_100_nm_grains": 48, "lattice_thermal_diffusivity_mm2_per_s": 4.0, "isochoric_heat_capacity_MJ_per_m3_K": 2.63, "heat_carriers": {"median_free_path_nm": 42, "median_speed_km_per_s": 3.4, "median_lifetime_ps": 12, "percent_of_heat_capacity_that_carries_half_the_heat": 1.1}, "heat_carriers_along_the_best_direction": {"median_speed_km_per_s": 2.9, "median_lifetime_ps": 12, "percent_of_heat_capacity_that_carries_half_the_heat": 0.66}, "heat_carriers_along_the_worst_direction": {"median_speed_km_per_s": 2.1, "median_lifetime_ps": 14, "percent_of_heat_capacity_that_carries_half_the_heat": 0.52}, "frequency_below_which_heat_is_carried_cm-1": {"50%": 81, "90%": 209}, "percent_of_heat_by_frequency_cm-1": {"0 to 50": 14, "50 to 100": 48, "100 to 150": 23, "150 to 200": 4, "200 to 250": 4, "250 to 300": 2, "300 to 350": 2, "over 350": 4}, "percent_of_heat_by_branch": {"1": 15, "2": 20, "3": 25, "4": 8, "5": 12, "6": 4, "7 to 54": 16}, "modes_that_carry_the_most_heat": [{"branch": 3, "at": "q = (1/9, 0, 0)", "equivalent_wavevectors": 6, "frequency_cm-1": 63, "speed_km_per_s": 7.3, "lifetime_ps": 39, "percent_of_heat": 11.2}, {"branch": 3, "at": "q = (1/9, 0, 1/5)", "equivalent_wavevectors": 12, "frequency_cm-1": 69, "speed_km_per_s": 6.5, "lifetime_ps": 17, "percent_of_heat": 6.3}, {"branch": 1, "at": "q = (1/9, 0, 1/5)", "equivalent_wavevectors": 12, "frequency_cm-1": 38, "speed_km_per_s": 3.4, "lifetime_ps": 38, "percent_of_heat": 4.0}, {"branch": 2, "at": "q = (1/9, 0, 0)", "equivalent_wavevectors": 6, "frequency_cm-1": 33, "speed_km_per_s": 3.8, "lifetime_ps": 43, "percent_of_heat": 3.5}, {"branch": 2, "at": "q = (1/9, 0, 2/5)", "equivalent_wavevectors": 12, "frequency_cm-1": 57, "speed_km_per_s": 3.3, "lifetime_ps": 31, "percent_of_heat": 2.3}, {"branch": 3, "at": "q = (0, 0, 1/5)", "equivalent_wavevectors": 2, "frequency_cm-1": 37, "speed_km_per_s": 5.1, "lifetime_ps": 54, "percent_of_heat": 2.3}, {"branch": 4, "at": "q = (1/9, 1/9, 0)", "equivalent_wavevectors": 6, "frequency_cm-1": 108, "speed_km_per_s": 6.8, "lifetime_ps": 12, "percent_of_heat": 2.2}, {"branch": 2, "at": "q = (1/9, 0, 1/5)", "equivalent_wavevectors": 12, "frequency_cm-1": 39, "speed_km_per_s": 3.5, "lifetime_ps": 19, "percent_of_heat": 2.1}], "heat_capacity_weighted_anharmonic_linewidth_percent_of_frequency": 1.2, "cubic_forces_at_classical_thermal_displacements_percent_of_harmonic": 12, "four_phonon_percent_of_heat_carrying_phonons_scattering": 5, "tunnelling_percent_of_conductivity": 3}, "structure": {"cell": {"a": 5.012, "c": 9.389}, "sites": [["Mn", "2b", 0, 0, 0], ["Ge", "2c", "1/3", "2/3", 0.25], ["Te", "2d", "2/3", "1/3", 0.25], ["O", "12i", 0.0046, 0.3655, 0.1383]], "relaxed_in": "r²SCAN+U (U = 1.7 eV on Mn)", "starting_structure": "a calculated one from the Alexandria database"}, "ground_state": {"method": "r²SCAN+U", "program": "dft", "energy_above_hull_meV_per_atom": 0, "magnetic_order": "antiferromagnetic"}, "notes_on_the_results": {"notes": ["The conductivity would be 5% higher without four-phonon scattering, and 1% higher in the relaxation-time approximation.", "Our own correction for the longest sound waves, which phono3py's mesh samples poorly, gives 13% of the conductivity.", "The grains' walls are taken to scatter every phonon. The conductivity in grains includes 0.32 W/(m K) of tunnelling, which was calculated again with the walls' scattering added to the modes' widths. The values by axis within one grain include tunnelling.", "Tunnelling isn't calculated again for the mean values without four-phonon scattering and with one isotope of each element, but is held at 0.32 W/(m K).", "By the fitted force constants, the lowest optical mode at Γ is 73 cm⁻¹, moving the atoms mostly perpendicular to c, with 44% of its kinetic energy on Te, 31% on O and 25% on Ge; and the lowest mode of the waves that double the cell, at A, is 48 cm⁻¹, moving the atoms mostly perpendicular to c, with 38% of its kinetic energy on Te, 28% on O, 22% on Ge and 12% on Mn. A mode can be low because its atoms are heavy, so these shares needn't show which atom is held most loosely.", "A separate calculation of its harmonic spectrum, by frozen waves, found no imaginary mode at its own wavevectors.", "The remaining notes are on the crystal's structure and ground state.", "In rougher runs, whose k-points may differ, another magnetic order lies only 1.4 meV per Mn above the one that is given, and has a gap in r²SCAN+U that is about 0.4 eV narrower."]}, "run_times": {"this_property": ["Drawing of randomly displaced supercells: 3 s on 4 vCPUs (AMD EPYC).", "r²SCAN+U single point, 82 runs (spin-polarised): from 10 s (54 atoms, 6 k-points) to 93 s (90 atoms, 2×2×2 k-mesh) on 16 vCPUs, summing to 46 min.", "PBEsol+U single point (18 atoms, 48 k-points, spin-polarised): 9 s on 4 vCPUs (Intel Xeon).", "PBEsol+U single point (18 atoms, 256 k-points, spin-polarised): 11 s on 16 vCPUs (Intel Xeon).", "PBEsol+U relaxation (18 atoms, 48 k-points, spin-polarised, 6 steps): 11 s on 16 vCPUs (Intel Xeon).", "PBEsol+U single point with band energies, 2 runs (18 atoms, 256 k-points, spin-polarised): 12 s (bands at 36 k-points) and 38 s (bands at 72 k-points) on 16 vCPUs (Intel Xeon).", "PBEsol+U DFPT permittivity and Born charges with their ground state (18 atoms, 75 k-points, further k-points of its own for the field's response, spin-polarised): 69 s on 16 vCPUs (Intel Xeon).", "phono3py and FourPhonon, phonon Boltzmann transport with three-phonon scattering and randomly sampled four-phonon processes, after a fit of force constants to given forces (18 atoms, 405 three-phonon q-points): 3.4 min on 16 vCPUs (AMD EPYC).", "Together these used 14 vCPU-hours."]}}